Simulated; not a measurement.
{"formula": "HfNbPt4", "space_group": "C2/m", "property": "relaxed structure and formation energy", "method": {"name": "r²SCAN", "program": "our DFT code", "known_error": "On alloys and other crystals with few anions or none in our tests, it missed measured formation enthalpies by 0.05 eV per atom and volumes by 1.5% on average. Its competing phases and elements may have used any of our builds. Put on one zero, their energies agreed within 0.13 meV per atom in nine of ten, but about one magnetic run in fifty ended in another state."}, "notes": ["A learned potential took the relaxation's first steps, and DFT finished it. No distortion of lower symmetry was looked for, except any that an order of spins or orbitals brings, so the crystal may be unstable against one.", "The values with spin–orbit coupling rest on a further run, with no atom moved. All the others leave it out. In our tests on six compounds, our DFT code and VASP differed by 0.01 eV per atom on average in the coupling's effect on the formation energy.", "The hull is built from a list of measured and predicted phases of these elements, in the same method. Most of those were relaxed by a learned potential and then loosely by DFT, which in a few left the potential's cell as it was.", "In our tests the cohesive energies of 22 transition metals missed by 0.4 eV per atom on average, and a compound carries its elements' errors in proportion.", "The states at the Fermi level are averaged over about 0.1 eV.", "A label such as Pt1 counts that element's sites, in the structure's order.", "The formation energy is relative to hcp Hf, bcc Nb and fcc Pt.", "Our list of phases has no other structure of this formula, so none was compared."], "structure": {"cell": {"a": 9.203, "b": 3.426, "c": 6.844, "beta": 111.83}, "sites": [["Hf", "2a", 0, 0, 0], ["Nb", "2c", 0, 0, 0.5], ["Pt", "4i", 0.3379, 0, 0.1777], ["Pt", "4i", 0.3405, 0, 0.6628]], "relaxed_in": "r²SCAN", "before_relaxation": {"source": "a calculated one from the Alexandria database", "space_group": "C2/m", "cell": {"a": 9.284, "b": 3.413, "c": 6.938, "beta": 111.92}, "sites": [["Hf", "2a", 0, 0, 0], ["Nb", "2c", 0, 0, 0.5], ["Pt", "4i", 0.3384, 0, 0.1762], ["Pt", "4i", 0.3404, 0, 0.6641]]}}, "values": {"formation_energy_eV_per_atom": -0.945, "energy_above_hull_meV_per_atom": 58, "cohesive_energy_eV_per_atom": 6.86, "band_gap_eV": 0.0, "states_at_fermi_level_per_eV_per_atom": 0.29, "unenhanced_sommerfeld_coefficient_mJ_per_K2_per_mol_of_atoms": 0.67, "density_g_per_cm3": 17.44, "volume_Å3_per_atom": 16.69, "magnetic_order": "none", "formation_energy_with_spin_orbit_eV_per_atom": -0.916, "band_gap_with_spin_orbit_eV": 0.0, "states_at_fermi_level_with_spin_orbit_per_eV_per_atom": 0.31, "dimensions_of_bonding": 3, "is_polar": false, "nearest_neighbours_Å": {"Nb–Pt": 2.75, "Pt–Pt": 2.75, "Hf–Pt": 2.81}, "neighbours": {"Hf": "10 Pt (4 at 2.81, 4 at 2.83 and 2 at 2.89 Å), 2 Nb at 3.42 Å and 2 Hf at 3.43 Å", "Nb": "10 Pt (8 at 2.75 and 2 at 2.91 Å), 2 Hf at 3.42 Å and 2 Nb at 3.43 Å", "Pt1": "5 Pt (1 at 2.75, 2 at 2.86 and 2 at 2.92 Å), 2 Nb at 2.75 Å and 3 Hf (2 at 2.83 and 1 at 2.89 Å)", "Pt2": "3 Nb (2 at 2.75 and 1 at 2.91 Å), 5 Pt (1 at 2.75, 2 at 2.81 and 2 at 2.86 Å) and 2 Hf at 2.81 Å"}, "lowest_mixture_of_other_formulas": [{"formula": "HfPt3", "space_group": "P6_3/mmc", "share_of_atoms": 0.667, "formation_energy_eV_per_atom": -1.15, "structure_is_from": "the Materials Project"}, {"formula": "NbPt", "space_group": "P4/mmm", "share_of_atoms": 0.333, "formation_energy_eV_per_atom": -0.71, "structure_is_by_analogy": true}], "energy_above_that_mixture_meV_per_atom": 58}, "notes_on_the_results": {"notes": ["No lower state came from starting with parallel or opposed spins."]}, "run_times": {"relaxation_and_ground_state": ["The learned potential PET-MAD, first guess at the structure, which DFT may not use (6 atoms): 9 s on 4 vCPUs (AMD EPYC).", "Our DFT code, r²SCAN single point, 9 runs (6 atoms): from 10 s (375 k-points, light settings) to 24 s (972 k-points) on 4 vCPUs, summing to 2.4 min.", "Our DFT code, r²SCAN single point, 4 runs (12 atoms, spin-polarised, light settings): from 10 s (192 k-points) to 33 s (200 k-points) on 16 vCPUs, summing to 84 s.", "Our DFT code, r²SCAN relaxation (6 atoms, 480 k-points, 4 steps): 17 s on 16 vCPUs (Intel Xeon).", "Our DFT code, r²SCAN single point with band energies (6 atoms, 480 k-points, bands at 614 k-points): 8 s on 16 vCPUs (AMD EPYC).", "Our DFT code, r²SCAN single point with density of states (6 atoms, 240 k-points, 1,920-point k-mesh for the density of states): 7 s on 16 vCPUs (AMD EPYC).", "Our DFT code, r²SCAN+SOC single point with density of states (6 atoms, 240 k-points, 1,920-point k-mesh for the density of states): 29 s on 16 vCPUs (AMD EPYC).", "Together these used 49 vCPU-minutes."]}}